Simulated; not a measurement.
{"formula": "KInVCl6", "space_group": "P-31c", "property": "magnetic ordering temperature, exchange couplings and magnons", "method": {"name": "r²SCAN+U+rVV10 (U = 1 eV on V) fit to collinear orders' energies, with a classical Monte Carlo", "program": "The DFT code and UppASD 6.0.2", "known_error": "On oxides and fluorides with a U it was mostly too low, and came within a quarter of the measured ordering temperature for 7 of 9 in our first test but only 1 of 11 in a second, where it gave 0.1 to 2 times the measured one, and it was far too high for a ferromagnetic iodide."}, "notes": ["These values belong to the calculated collinear order, which may well not be the real one, and another order would have others.", "The couplings are from the energies of collinear orders, with the relaxed crystal held. 9 runs were made, in cells of up to 36 atoms. The k-meshes have 12 to 32 points.", "The model leaves out anisotropy, which can hold a collinear order against a small gain.", "The Curie–Weiss temperature is much rougher than an ordering temperature, and can have the wrong sign where couplings compete.", "A coupling's neighbours are the number of such pairs that an atom of its first site has, on average.", "With the same couplings, quantum spins S would have mean-field and Curie–Weiss temperatures (S + 1)/S times as large as these classical ones.", "With a U the couplings and magnons may still be too strong. Classical spins order too low, which can hide that in the temperature.", "The remaining notes are on the crystal's structure and ground state.", "In our tests on five chlorides and bromides, the gap in r²SCAN with a U was up to 1.5 eV too narrow.", "r²SCAN+U+rVV10 can choose the wrong magnetic order, or give one to a crystal that really has none."], "caution": "Some of these results are doubtful; see the notes after them.", "structure": {"cell": {"a": 6.502, "c": 13.467}, "sites": [["K", "2b", 0, 0, 0], ["In", "2c", "1/3", "2/3", 0.25], ["V", "2d", "2/3", "1/3", 0.25], ["Cl", "12i", 0.0047, 0.3689, 0.6442]], "relaxed_in": "r²SCAN+U+rVV10 (U = 1 eV on V)", "starting_structure": "a calculated one from the Alexandria database"}, "values": {"neel_temperature_K": null, "mean_field_temperature_K": null, "curie_weiss_temperature_K": -21, "model_keeps_the_order": false, "magnon_bandwidth_meV": null, "mean_spins_with_what_they_induce_μB": {"V": 3.0}, "chief_couplings": [{"pair": "V–V", "distance_Å": 6.5, "neighbours": 6, "spins": "67% opposed", "J_meV": -0.9}, {"pair": "V–V", "distance_Å": 7.71, "neighbours": 6, "spins": "33% opposed", "J_meV": 0.0}]}, "ground_state": {"method": "r²SCAN+U+rVV10", "program": "dft", "energy_above_hull_meV_per_atom": 0, "magnetic_order": "antiferromagnetic"}, "notes_on_the_results": {"notes": ["They are fitted to E = −Σ J e·e over pairs of unit vectors, so a positive J favours parallel spins. There are 2 couplings, out to 7.7 Å, which take in those of longer bonds. The fit misses the energies by 0.00 meV per spin, where those energies span 3.6 meV per spin.", "All of one atom's couplings add up to: V +1.81 meV. In such a sum each counts as positive where it favours this order. In the model, parallel spins lie 3.6 meV per spin above this order, with the structure held.", "Cooled in UppASD, the model ends in a spiral or canted state, 0.45 meV per spin below this order. That gain is 33.2% of the cooled state's energy. In that state the V–V pairs at 6.50 Å that are parallel in this order have a mean cosine of −0.50, and the V–V pairs at 6.50 Å that are opposed in this order have a mean cosine of −0.50.", "In a classical Monte Carlo (UppASD) the cooled state orders at 4.0 K, against 10 K in mean field. Since that state isn't the collinear order that was calculated, neither of its temperatures is given as a value. In two directions or three the order has next to no stiffness against a slow twist, since its couplings are weak there, or cancel. The Monte Carlo's figure then rests on what little holds the order together, and on the shape of the sample that was simulated, so it isn't given as a value. Whether and where the real crystal orders would also depend on quantum fluctuations and on the anisotropy, which is left out."]}, "run_times": {"this_property": ["r²SCAN+U+rVV10 single point, 7 runs (36 atoms, spin-polarised): from 19 s to 36 s (both of those: 12 k-points) on 16 vCPUs (Intel Xeon), summing to 2.8 min.", "r²SCAN+U+rVV10 single point, 2 runs (18 atoms, 32 k-points, spin-polarised): 31 to 36 s each on 4 vCPUs (Intel Xeon).", "UppASD, classical Heisenberg Monte Carlo temperature scan with the model's ground state (4 spins and 24 couplings per cell, supercells of some thousands of spins): 82 s on 16 vCPUs (AMD EPYC).", "Together these used 70 vCPU-minutes."]}}